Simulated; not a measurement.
{"material": "amorphous La₀.₇Ga₀.₃O₁.₅ on GaAs", "family": "amorphous insulators on silicon, germanium and other cubic channels", "design": {"channel": "GaAs", "host": "La", "guest": "Ga", "share": 0.3, "nitrogen": 0}, "what": "one periodic stack of amorphous La₀.₇Ga₀.₃O₁.₅ and GaAs(001), with two interfaces", "formula": "Ga63La35As40O87", "method": "A stack is periodic, with two abrupt interfaces on GaAs(001), and has no native oxide, interlayer, hydrogen or fixed charge. Both of the channel's faces end in Ga. The insulator has just enough extra anions to take the electrons of the faces' cut bonds. The insulator was melted and quenched between the faces by the learned potential PET-MAD, with every mass set to 25 u, under restraints that keep the channel whole, its back bonds free of anions, the anions apart and the film unpolarised. Then r²SCAN relaxed it for up to about eight steps at one k-point, with the channel's inner planes held, and lined up the two sides by the potentials at their atoms. The insulator's edges are medians over 6 cells of the glass alone, which PET-MAD quenched and r²SCAN relaxed. They are from PBE0 with 1/ε∞ of exact exchange, in one snapshot of PET-MAD's zero-point and 300 K vibrations. The channel's edges are HSE06's at r²SCAN's lattice, with the valence edge raised as spin–orbit coupling raises r²SCAN's. The code is our DFT code, but for the channel's lattice and spin–orbit shift and the glass's ε∞, which are VASP's.", "check_against_measurements": {"summary": "This method failed its check, against internal photoemission from one group on 12 channels and photoemission from seven groups on silicon. Between channels, a change in the insulator's conduction edge over the channel's valence edge was 0.68 eV off (root mean square), where 0.5 was allowed and predicting no change gives 0.70. A change of insulator was 0.69 eV off for electrons, against 0.64, and 0.87 for holes, against 0.92. Without silica, both were about twice as far off as predicting no change. Against internal photoemission, the conduction edges of insulators other than silica lay 0.5 eV too low on silicon, on average, and 0.5 eV too high on germanium. Barriers for holes were 0.7 eV too high on average, and Al₂O₃'s and HfO₂'s on silicon 0.9 to 2.3 eV too high. Nine of the alloy channels weren't compared, SiGe among them. The channel's gap, which the barrier for electrons subtracts, is unchecked, as are the density, the permittivity and the bonds.", "properties": {}}, "caveats": ["The potential feels no long-range field, and it sets where the ions near the interface end up, and so the interface's dipole. Melting eight pairs again in r²SCAN moved their mean barriers by up to 0.7 eV, and the standard errors leave that out.", "A stack has a gap if r²SCAN gives it over 0.3 eV at its one k-point. The others are averaged in, and the mean is unsound if they are the majority.", "By our own rule, a cell is partly crystallised if its cations' strongest Bragg peak is over half a perfect crystal's. Glassy ones have 0.15 to 0.4 of it, and some lie between.", "The hybrid's gaps of these glasses can miss those of real films by about 2 eV either way. Silica's is 9.9 eV against a measured 8.9 (Afanas'ev and Stesmans, 2000)."], "against_photoemission": "This very pair wasn't compared. In the check's AlLaO₃ on GaAs, the insulator's conduction edge over the channel's valence edge is 0.48 eV above one group's measured value, and the barrier for holes is 0.13 eV below what follows from that group's gap of the insulator. This design may miss by another amount.", "this_stack": {"electron_barrier_ev": 1.852, "hole_barrier_ev": 2.221, "r2scan_gap_at_one_k_point_ev": 1.787}, "mean_of_all_stacks": {"electron_barrier_ev": 1.787, "hole_barrier_ev": 2.287, "percent_with_a_gap": 100.0}, "partly_crystallised": false, "strongest_bragg_peak_of_the_cations": 0.258, "mean_atom_of_the_channel_faces": {"bonds_to_insulator_anions": 2.0, "bonds_to_insulator_cations": 0.125, "bonds_along_the_face": 0.0, "share_with_under_four_bonds": 0.0}, "largest_force_left_ev_angstrom": 0.122, "quench_ps": 13.8, "structure_from_learned_potential": {"lattice_angstrom": [[11.336, 0.0, 0.0], [0.0, 11.336, 0.0], [0.0, 0.0, 32.939]], "sites_fractional": [["Ga", 0.0154, 0.0131, 0.4286], ["Ga", 0.2279, 0.2385, 0.4276], ["Ga", 0.9883, 0.4632, 0.4309], ["Ga", 0.2626, 0.7794, 0.439], ["Ga", 0.4834, 0.9828, 0.4229], ["Ga", 0.7589, 0.2789, 0.4283], ["Ga", 0.5198, 0.5224, 0.4375], ["Ga", 0.7245, 0.7287, 0.4391], ["As", 0.1214, 0.3706, 0.3834], ["As", 0.3749, 0.1311, 0.3864], ["As", 0.127, 0.8721, 0.3889], ["As", 0.3713, 0.6293, 0.3948], ["As", 0.6225, 0.3903, 0.3872], ["As", 0.8674, 0.1248, 0.3887], ["As", 0.6283, 0.8642, 0.3884], ["As", 0.8738, 0.6225, 0.3939], ["Ga", 0.9942, 0.2445, 0.3431], ["Ga", 0.2484, 0.0004, 0.3442], ["Ga", 0.9981, 0.7463, 0.3464], ["Ga", 0.2523, 0.5042, 0.3458], ["Ga", 0.504, 0.2553, 0.3442], ["Ga", 0.7486, 0.9981, 0.3446], ["Ga", 0.4955, 0.7453, 0.3456], ["Ga", 0.7527, 0.5051, 0.3446], ["As", 0.125, 0.125, 0.3011], ["As", 0.375, 0.375, 0.3011], ["As", 0.125, 0.625, 0.3011], ["As", 0.375, 0.875, 0.3011], ["As", 0.625, 0.125, 0.3011], ["As", 0.875, 0.375, 0.3011], ["As", 0.625, 0.625, 0.3011], ["As", 0.875, 0.875, 0.3011], ["Ga", 0.0, 0.0, 0.2581], ["Ga", 0.25, 0.25, 0.2581], ["Ga", 0.0, 0.5, 0.2581], ["Ga", 0.25, 0.75, 0.2581], ["Ga", 0.5, 0.0, 0.2581], ["Ga", 0.75, 0.25, 0.2581], ["Ga", 0.5, 0.5, 0.2581], ["Ga", 0.75, 0.75, 0.2581], ["As", 0.125, 0.375, 0.2151], ["As", 0.375, 0.125, 0.2151], ["As", 0.125, 0.875, 0.2151], ["As", 0.375, 0.625, 0.2151], ["As", 0.625, 0.375, 0.2151], ["As", 0.875, 0.125, 0.2151], ["As", 0.625, 0.875, 0.2151], ["As", 0.875, 0.625, 0.2151], ["Ga", 0.0, 0.25, 0.1721], ["Ga", 0.25, 0.0, 0.1721], ["Ga", 0.0, 0.75, 0.1721], ["Ga", 0.25, 0.5, 0.1721], ["Ga", 0.5, 0.25, 0.1721], ["Ga", 0.75, 0.0, 0.1721], ["Ga", 0.5, 0.75, 0.1721], ["Ga", 0.75, 0.5, 0.1721], ["As", 0.125, 0.125, 0.1291], ["As", 0.375, 0.375, 0.1291], ["As", 0.125, 0.625, 0.1291], ["As", 0.375, 0.875, 0.1291], ["As", 0.625, 0.125, 0.1291], ["As", 0.875, 0.375, 0.1291], ["As", 0.625, 0.625, 0.1291], ["As", 0.875, 0.875, 0.1291], ["Ga", 0.9925, 0.0049, 0.0881], ["Ga", 0.251, 0.2525, 0.0847], ["Ga", 0.0, 0.4982, 0.0855], ["Ga", 0.2519, 0.7494, 0.0878], ["Ga", 0.5042, 0.9972, 0.0847], ["Ga", 0.7485, 0.2539, 0.0865], ["Ga", 0.499, 0.4987, 0.0857], ["Ga", 0.7464, 0.7538, 0.0844], ["As", 0.1323, 0.3851, 0.0395], ["As", 0.3862, 0.1305, 0.042], ["As", 0.1228, 0.8789, 0.0489], ["As", 0.3749, 0.6286, 0.0423], ["As", 0.6291, 0.3797, 0.0417], ["As", 0.8684, 0.1267, 0.0428], ["As", 0.6275, 0.8812, 0.0364], ["As", 0.8642, 0.615, 0.0436], ["Ga", 0.0117, 0.2389, 0.0039], ["Ga", 0.2439, 0.0097, 0.0075], ["Ga", 0.0098, 0.7338, 0.0121], ["Ga", 0.2401, 0.5396, 0.994], ["Ga", 0.5277, 0.2434, 0.9979], ["Ga", 0.7287, 0.0389, 0.9925], ["Ga", 0.5125, 0.7311, 0.998], ["Ga", 0.7317, 0.5118, 0.9937], ["O", 0.9593, 0.7884, 0.9611], ["O", 0.874, 0.5001, 0.7274], ["O", 0.4663, 0.3123, 0.9517], ["O", 0.1392, 0.1305, 0.9909], ["La", 0.3792, 0.1893, 0.6856], ["Ga", 0.3204, 0.8293, 0.9267], ["Ga", 0.7812, 0.4739, 0.7739], ["La", 0.4537, 0.2445, 0.4986], ["O", 0.94, 0.2179, 0.8261], ["O", 0.6563, 0.5063, 0.5763], ["O", 0.3531, 0.0503, 0.5329], ["La", 0.215, 0.529, 0.8693], ["La", 0.7412, 0.3708, 0.524], ["O", 0.1321, 0.1172, 0.4446], ["O", 0.7299, 0.0727, 0.6382], ["O", 0.1293, 0.5797, 0.5606], ["La", 0.8956, 0.1452, 0.5983], ["La", 0.5381, 0.1916, 0.8969], ["O", 0.8729, 0.239, 0.7151], ["O", 0.7607, 0.4527, 0.9435], ["O", 0.9993, 0.5707, 0.8963], ["O", 0.7852, 0.7939, 0.486], ["O", 0.3088, 0.3578, 0.6486], ["O", 0.565, 0.8966, 0.5375], ["O", 0.3407, 0.6985, 0.6625], ["La", 0.5622, 0.0526, 0.5957], ["O", 0.8382, 0.9515, 0.7318], ["O", 0.0765, 0.9734, 0.7279], ["O", 0.1073, 0.5495, 0.688], ["O", 0.0575, 0.0344, 0.8838], ["Ga", 0.223, 0.9876, 0.7536], ["O", 0.8579, 0.7275, 0.7656], ["O", 0.5426, 0.0483, 0.4707], ["O", 0.3824, 0.3414, 0.7416], ["O", 0.3129, 0.9944, 0.7078], ["O", 0.4409, 0.6713, 0.574], ["La", 0.2547, 0.2852, 0.9472], ["O", 0.8248, 0.3202, 0.6356], ["O", 0.2924, 0.4944, 0.9433], ["La", 0.3099, 0.5171, 0.6949], ["O", 0.3833, 0.8841, 0.4572], ["O", 0.6256, 0.8512, 0.7802], ["Ga", 0.0514, 0.6823, 0.9315], ["O", 0.2639, 0.8585, 0.7847], ["O", 0.1276, 0.3519, 0.8942], ["O", 0.2607, 0.3688, 0.8171], ["O", 0.753, 0.0901, 0.7956], ["La", 0.4787, 0.4528, 0.8025], ["O", 0.5257, 0.3695, 0.8653], ["O", 0.1219, 0.2875, 0.733], ["O", 0.0034, 0.7952, 0.5565], ["O", 0.885, 0.3555, 0.4557], ["O", 0.2455, 0.2987, 0.4794], ["La", 0.2169, 0.2398, 0.5905], ["O", 0.9689, 0.2403, 0.9507], ["O", 0.4147, 0.5909, 0.8558], ["O", 0.2396, 0.9357, 0.958], ["Ga", 0.6904, 0.9906, 0.7569], ["O", 0.4571, 0.449, 0.4817], ["O", 0.6494, 0.7457, 0.701], ["O", 0.2308, 0.8394, 0.6016], ["O", 0.4914, 0.8824, 0.634], ["O", 0.7397, 0.2183, 0.8722], ["La", 0.8419, 0.0076, 0.8568], ["O", 0.9626, 0.5157, 0.6191], ["La", 0.9112, 0.6635, 0.8346], ["O", 0.6489, 0.6672, 0.8825], ["La", 0.7556, 0.0209, 0.4961], ["Ga", 0.9647, 0.8605, 0.755], ["Ga", 0.8736, 0.8581, 0.5805], ["O", 0.9875, 0.924, 0.8064], ["Ga", 0.9757, 0.6258, 0.7146], ["O", 0.812, 0.9868, 0.9484], ["O", 0.0741, 0.7336, 0.7422], ["O", 0.8797, 0.5355, 0.5316], ["La", 0.7601, 0.5496, 0.6378], ["La", 0.1437, 0.99, 0.6538], ["O", 0.7879, 0.9825, 0.5618], ["La", 0.4648, 0.8468, 0.7022], ["La", 0.262, 0.5016, 0.5094], ["O", 0.578, 0.2464, 0.5556], ["O", 0.6675, 0.2481, 0.4729], ["O", 0.9535, 0.9277, 0.6259], ["O", 0.653, 0.5833, 0.7786], ["La", 0.7769, 0.8834, 0.6658], ["O", 0.6233, 0.6232, 0.4644], ["O", 0.5903, 0.0264, 0.7154], ["O", 0.0472, 0.3308, 0.5596], ["La", 0.0167, 0.003, 0.9491], ["Ga", 0.7729, 0.2483, 0.818], ["O", 0.4501, 0.7543, 0.9466], ["O", 0.9142, 0.7101, 0.6719], ["La", 0.003, 0.3552, 0.6765], ["Ga", 0.3816, 0.7704, 0.6123], ["La", 0.9791, 0.6867, 0.4968], ["O", 0.5224, 0.2091, 0.6401], ["O", 0.1289, 0.673, 0.8236], ["Ga", 0.698, 0.7214, 0.7533], ["O", 0.8569, 0.4719, 0.8247], ["Ga", 0.4513, 0.9524, 0.5047], ["Ga", 0.9979, 0.4816, 0.5653], ["O", 0.6898, 0.3384, 0.7814], ["O", 0.9023, 0.8155, 0.8813], ["La", 0.176, 0.9221, 0.5374], ["O", 0.2235, 0.1249, 0.7851], ["O", 0.7609, 0.7515, 0.5997], ["O", 0.9589, 0.0001, 0.4808], ["O", 0.1857, 0.7559, 0.4873], ["La", 0.8983, 0.3685, 0.9001], ["O", 0.09, 0.091, 0.5572], ["O", 0.6292, 0.6323, 0.9765], ["O", 0.1871, 0.7393, 0.9072], ["O", 0.1087, 0.6294, 0.9829], ["La", 0.0322, 0.2128, 0.4997], ["La", 0.5272, 0.793, 0.8455], ["La", 0.0839, 0.6818, 0.6226], ["O", 0.6154, 0.1333, 0.9698], ["Ga", 0.2459, 0.2927, 0.7674], ["La", 0.528, 0.525, 0.9136], ["O", 0.6075, 0.4392, 0.6637], ["La", 0.1598, 0.1989, 0.8517], ["O", 0.3295, 0.6108, 0.7593], ["O", 0.3226, 0.1809, 0.8955], ["La", 0.6935, 0.2468, 0.6821], ["La", 0.7447, 0.7905, 0.9271], ["La", 0.9719, 0.139, 0.7586], ["O", 0.8458, 0.1983, 0.5302], ["La", 0.4981, 0.3951, 0.6032], ["Ga", 0.2071, 0.7035, 0.7739], ["O", 0.3452, 0.3621, 0.5537], ["O", 0.2969, 0.0949, 0.6301], ["O", 0.6601, 0.9184, 0.8778], ["O", 0.0793, 0.5182, 0.4727], ["O", 0.0639, 0.1783, 0.6425], ["La", 0.6246, 0.6959, 0.543], ["O", 0.3579, 0.8819, 0.8753], ["La", 0.1587, 0.8745, 0.8497]]}, "structure_after_r2scan": {"lattice_angstrom": [[11.336, 0.0, 0.0], [0.0, 11.336, 0.0], [0.0, 0.0, 32.939]], "sites_fractional": [["Ga", 0.0111, 0.0148, 0.425], ["Ga", 0.2318, 0.233, 0.425], ["Ga", 0.9929, 0.4628, 0.4301], ["Ga", 0.2623, 0.783, 0.4388], ["Ga", 0.4878, 0.9803, 0.4214], ["Ga", 0.7654, 0.2755, 0.4276], ["Ga", 0.5195, 0.5207, 0.438], ["Ga", 0.7283, 0.7256, 0.439], ["As", 0.125, 0.37, 0.3824], ["As", 0.378, 0.1268, 0.3846], ["As", 0.1261, 0.8708, 0.3879], ["As", 0.3709, 0.6293, 0.3951], ["As", 0.624, 0.3883, 0.3879], ["As", 0.8673, 0.1261, 0.3853], ["As", 0.6324, 0.862, 0.3876], ["As", 0.8747, 0.6197, 0.3931], ["Ga", 0.9963, 0.2463, 0.3426], ["Ga", 0.2474, 0.9987, 0.344], ["Ga", 0.9973, 0.7446, 0.3464], ["Ga", 0.2538, 0.5055, 0.3461], ["Ga", 0.5057, 0.2558, 0.3444], ["Ga", 0.7476, 0.9968, 0.3439], ["Ga", 0.4952, 0.7442, 0.3462], ["Ga", 0.7523, 0.5042, 0.3449], ["As", 0.125, 0.125, 0.3011], ["As", 0.375, 0.375, 0.3011], ["As", 0.125, 0.625, 0.3011], ["As", 0.375, 0.875, 0.3011], ["As", 0.625, 0.125, 0.3011], ["As", 0.875, 0.375, 0.3011], ["As", 0.625, 0.625, 0.3011], ["As", 0.875, 0.875, 0.3011], ["Ga", 0.0, 0.0, 0.2581], ["Ga", 0.25, 0.25, 0.2581], ["Ga", 0.0, 0.5, 0.2581], ["Ga", 0.25, 0.75, 0.2581], ["Ga", 0.5, 0.0, 0.2581], ["Ga", 0.75, 0.25, 0.2581], ["Ga", 0.5, 0.5, 0.2581], ["Ga", 0.75, 0.75, 0.2581], ["As", 0.125, 0.375, 0.2151], ["As", 0.375, 0.125, 0.2151], ["As", 0.125, 0.875, 0.2151], ["As", 0.375, 0.625, 0.2151], ["As", 0.625, 0.375, 0.2151], ["As", 0.875, 0.125, 0.2151], ["As", 0.625, 0.875, 0.2151], ["As", 0.875, 0.625, 0.2151], ["Ga", 0.0, 0.25, 0.1721], ["Ga", 0.25, 0.0, 0.1721], ["Ga", 0.0, 0.75, 0.1721], ["Ga", 0.25, 0.5, 0.1721], ["Ga", 0.5, 0.25, 0.1721], ["Ga", 0.75, 0.0, 0.1721], ["Ga", 0.5, 0.75, 0.1721], ["Ga", 0.75, 0.5, 0.1721], ["As", 0.125, 0.125, 0.1291], ["As", 0.375, 0.375, 0.1291], ["As", 0.125, 0.625, 0.1291], ["As", 0.375, 0.875, 0.1291], ["As", 0.625, 0.125, 0.1291], ["As", 0.875, 0.375, 0.1291], ["As", 0.625, 0.625, 0.1291], ["As", 0.875, 0.875, 0.1291], ["Ga", 0.9956, 0.0015, 0.0881], ["Ga", 0.2517, 0.2514, 0.0844], ["Ga", 0.0013, 0.4967, 0.0855], ["Ga", 0.2533, 0.7483, 0.0874], ["Ga", 0.5054, 0.9965, 0.0845], ["Ga", 0.7502, 0.2524, 0.0867], ["Ga", 0.4993, 0.4987, 0.0855], ["Ga", 0.7464, 0.753, 0.0843], ["As", 0.1337, 0.3836, 0.0392], ["As", 0.3887, 0.1308, 0.0418], ["As", 0.125, 0.8769, 0.048], ["As", 0.3764, 0.6279, 0.0415], ["As", 0.6321, 0.3806, 0.0425], ["As", 0.8718, 0.1245, 0.0439], ["As", 0.6283, 0.8793, 0.0363], ["As", 0.8645, 0.613, 0.0439], ["Ga", 0.0171, 0.2328, 0.0047], ["Ga", 0.2485, 0.0079, 0.0069], ["Ga", 0.0111, 0.7301, 0.0121], ["Ga", 0.2412, 0.5369, 0.9934], ["Ga", 0.5345, 0.2435, 0.9984], ["Ga", 0.7342, 0.0373, 0.9938], ["Ga", 0.5136, 0.7297, 0.9964], ["Ga", 0.7334, 0.511, 0.9931], ["O", 0.9563, 0.7814, 0.9614], ["O", 0.8767, 0.4919, 0.7284], ["O", 0.4785, 0.3133, 0.9516], ["O", 0.1458, 0.1299, 0.9899], ["La", 0.3879, 0.1747, 0.6879], ["Ga", 0.3179, 0.823, 0.926], ["Ga", 0.7768, 0.4608, 0.772], ["La", 0.4601, 0.2365, 0.4995], ["O", 0.9475, 0.2066, 0.8282], ["O", 0.6611, 0.4951, 0.5763], ["O", 0.3603, 0.0372, 0.5333], ["La", 0.2136, 0.5203, 0.8697], ["La", 0.7481, 0.3658, 0.5239], ["O", 0.1296, 0.1163, 0.4397], ["O", 0.7334, 0.0593, 0.6412], ["O", 0.1316, 0.5891, 0.5587], ["La", 0.8939, 0.1346, 0.6014], ["La", 0.5495, 0.1806, 0.898], ["O", 0.8799, 0.2255, 0.7149], ["O", 0.758, 0.4467, 0.9434], ["O", 0.9924, 0.5583, 0.8981], ["O", 0.7934, 0.791, 0.4845], ["O", 0.3168, 0.3467, 0.6498], ["O", 0.573, 0.8892, 0.5353], ["O", 0.36, 0.6865, 0.6686], ["La", 0.567, 0.0396, 0.5971], ["O", 0.8333, 0.9367, 0.7339], ["O", 0.0751, 0.9623, 0.729], ["O", 0.1114, 0.5417, 0.6877], ["O", 0.0579, 0.0249, 0.8854], ["Ga", 0.2202, 0.975, 0.7557], ["O", 0.8518, 0.7254, 0.7759], ["O", 0.5443, 0.0444, 0.4694], ["O", 0.3856, 0.3282, 0.7434], ["O", 0.3126, 0.9843, 0.7104], ["O", 0.4494, 0.6723, 0.5778], ["La", 0.2681, 0.2803, 0.948], ["O", 0.8274, 0.3113, 0.6371], ["O", 0.2965, 0.4902, 0.9437], ["La", 0.3138, 0.504, 0.6971], ["O", 0.3913, 0.8786, 0.4543], ["O", 0.6148, 0.8468, 0.7818], ["Ga", 0.0467, 0.6735, 0.9316], ["O", 0.2583, 0.8433, 0.7857], ["O", 0.1314, 0.3397, 0.8966], ["O", 0.2616, 0.3584, 0.8186], ["O", 0.7574, 0.0876, 0.7968], ["La", 0.4773, 0.4433, 0.8034], ["O", 0.5336, 0.3607, 0.8652], ["O", 0.1262, 0.2794, 0.7338], ["O", 0.0063, 0.7963, 0.557], ["O", 0.8922, 0.3518, 0.4539], ["O", 0.2547, 0.2869, 0.4769], ["La", 0.2232, 0.2309, 0.5924], ["O", 0.9608, 0.2241, 0.9529], ["O", 0.4204, 0.5818, 0.857], ["O", 0.243, 0.9311, 0.958], ["Ga", 0.6891, 0.9873, 0.7596], ["O", 0.4593, 0.4437, 0.4816], ["O", 0.6532, 0.7383, 0.7052], ["O", 0.2357, 0.8257, 0.6094], ["O", 0.5003, 0.8757, 0.6387], ["O", 0.7463, 0.2136, 0.8728], ["La", 0.8435, 0.0079, 0.8573], ["O", 0.9732, 0.4978, 0.6166], ["La", 0.8686, 0.6392, 0.8425], ["O", 0.6705, 0.662, 0.8794], ["La", 0.7539, 0.0208, 0.4975], ["Ga", 0.9594, 0.8496, 0.7588], ["Ga", 0.8753, 0.8534, 0.5816], ["O", 0.989, 0.9321, 0.8065], ["Ga", 0.9809, 0.613, 0.7145], ["O", 0.8135, 0.9844, 0.949], ["O", 0.067, 0.7237, 0.7437], ["O", 0.8877, 0.5266, 0.5301], ["La", 0.7676, 0.5327, 0.6378], ["La", 0.1443, 0.9839, 0.6572], ["O", 0.7886, 0.978, 0.5634], ["La", 0.4683, 0.8395, 0.7078], ["La", 0.2576, 0.479, 0.5111], ["O", 0.5872, 0.2284, 0.5556], ["O", 0.6789, 0.2365, 0.4723], ["O", 0.9569, 0.9162, 0.6277], ["O", 0.6552, 0.5738, 0.7809], ["La", 0.7768, 0.8687, 0.6673], ["O", 0.6244, 0.622, 0.4635], ["O", 0.5867, 0.029, 0.7192], ["O", 0.0935, 0.3467, 0.5483], ["La", 0.019, 0.9967, 0.9504], ["Ga", 0.7832, 0.2574, 0.8192], ["O", 0.4546, 0.7546, 0.9446], ["O", 0.9117, 0.6926, 0.672], ["La", 0.0078, 0.3443, 0.6781], ["Ga", 0.3905, 0.7617, 0.6189], ["La", 0.9857, 0.6884, 0.4973], ["O", 0.529, 0.1968, 0.6411], ["O", 0.1211, 0.6572, 0.8247], ["Ga", 0.6976, 0.7171, 0.7578], ["O", 0.8416, 0.435, 0.8254], ["Ga", 0.4566, 0.9436, 0.5031], ["Ga", 0.01, 0.4777, 0.5626], ["O", 0.6913, 0.3226, 0.777], ["O", 0.9005, 0.8076, 0.8814], ["La", 0.1887, 0.9114, 0.5443], ["O", 0.2228, 0.1147, 0.7863], ["O", 0.765, 0.743, 0.5992], ["O", 0.9468, 0.0088, 0.4759], ["O", 0.1856, 0.7725, 0.4872], ["La", 0.9029, 0.3525, 0.9033], ["O", 0.0973, 0.0855, 0.5567], ["O", 0.6328, 0.6324, 0.9756], ["O", 0.1847, 0.7283, 0.9085], ["O", 0.1072, 0.6235, 0.9832], ["La", 0.0402, 0.2017, 0.4995], ["La", 0.5227, 0.7907, 0.8481], ["La", 0.0806, 0.6751, 0.6228], ["O", 0.6201, 0.1305, 0.9714], ["Ga", 0.2477, 0.282, 0.7691], ["La", 0.5373, 0.5134, 0.9128], ["O", 0.6152, 0.4277, 0.6649], ["La", 0.1673, 0.1856, 0.8538], ["O", 0.3226, 0.5936, 0.7624], ["O", 0.335, 0.175, 0.8965], ["La", 0.6972, 0.2349, 0.6859], ["La", 0.7419, 0.7938, 0.9288], ["La", 0.9747, 0.1281, 0.7611], ["O", 0.8591, 0.2032, 0.5343], ["La", 0.5069, 0.3777, 0.6049], ["Ga", 0.2001, 0.6884, 0.7758], ["O", 0.3575, 0.3452, 0.5539], ["O", 0.3011, 0.0829, 0.6318], ["O", 0.6517, 0.9218, 0.8798], ["O", 0.0881, 0.5256, 0.469], ["O", 0.0677, 0.174, 0.6418], ["La", 0.6259, 0.6879, 0.5449], ["O", 0.3492, 0.8723, 0.8739], ["La", 0.1436, 0.8563, 0.8498]]}, "definitions": "The barrier for holes is the channel's valence edge less the insulator's, and that for electrons is the insulator's conduction edge less the channel's. By our own rule, the glass's valence edge passes over one filled level for every 20 anions, which in oxides usually puts it 0.2 to 0.7 eV under the highest, and with nitrogen can put it further. Its conduction edge passes over up to as many empty levels that are spread over fewer than ten atoms.", "run_times": ["r²SCAN and HSE06 on the channel's crystal in our DFT code (8 atoms): 46 s on 16 vCPUs (Intel Xeon).", "melt, quench and vibrations of the glass with PET-MAD, 6 runs (100 atoms): 1,603 to 2,159 s each on 4 vCPUs (AMD EPYC).", "r²SCAN relaxation of the glass in our DFT code, 6 runs (100 atoms): 119 to 457 s each on 16 vCPUs (AMD EPYC, Intel Xeon).", "levels of the glass in our DFT code, once with HSE06 and twice with dielectric-dependent PBE0, 6 runs (100 atoms): 349 to 1,596 s each on 16 vCPUs (AMD EPYC, Intel Xeon).", "melt and quench of the insulator on the channel with PET-MAD, 10 runs (225 atoms): 536 to 1,262 s each on 16 vCPUs (AMD EPYC, Intel Xeon).", "r²SCAN relaxation of the stack in our DFT code, 10 runs (225 atoms): 290 to 1,063 s each on 16 vCPUs (AMD EPYC, Intel Xeon)."]}